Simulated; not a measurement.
{"material": "amorphous Sb₄₀P₉Se₅₁", "nominal_atomic_percent": {"P": 9.0, "Sb": 40.0, "Se": 51.0}, "how_its_cells_were_made": "A learned potential (a NEP) cooled 6 melts of about 100 atoms (starting temperature 1200 K) at 0.7 K/ps, under 0.3 GPa, and another, PET-MAD, annealed them. VASP, in r²SCAN+rVV10 without spin, then relaxed each glass's atoms and volume at 0 K. The melts were cooled under a load, which was chosen to bring six trial glasses near their measured densities. So fast a quench leaves more disorder than a real glass has, and the composition may really crystallise or unmix.", "cell": "Number 1 of 6. One cell's values scatter about the glass's.", "atoms_in_the_cell": {"P": 9, "Sb": 39, "Se": 50}, "structure": {"method": "A learned potential's quench, last relaxed in r²SCAN+rVV10 by our DFT code.", "cubic_cell_side_angstrom": 14.396, "positions_angstrom": {"P": [[6.82, 1.08, 0.82], [7.15, 3.85, 12.48], [9.73, 12.5, 8.96], [1.14, 7.6, 10.6], [6.12, 3.26, 0.65], [9.52, 11.46, 10.91], [7.93, 4.36, 0.06], [7.22, 1.33, 3.03], [6.37, 3.38, 2.87]], "Sb": [[6.76, 9.51, 3.86], [2.49, 6.6, 13.32], [2.32, 13.8, 7.37], [14.23, 8.16, 8.45], [9.37, 4.36, 6.91], [8.68, 12.73, 2.23], [4.67, 9.0, 5.85], [4.97, 4.89, 7.56], [10.76, 7.84, 4.01], [11.7, 12.21, 4.4], [1.9, 5.29, 9.76], [12.03, 11.55, 11.8], [11.51, 1.4, 5.32], [6.23, 7.49, 7.76], [0.16, 10.59, 4.87], [7.48, 5.56, 10.6], [1.2, 12.78, 3.26], [13.33, 5.71, 5.91], [3.06, 7.8, 2.57], [12.65, 1.26, 12.55], [12.47, 7.49, 12.8], [3.08, 9.06, 9.79], [2.69, 13.8, 13.14], [7.67, 9.75, 10.16], [13.76, 11.93, 1.26], [13.4, 8.63, 2.88], [3.61, 10.03, 13.36], [7.99, 12.89, 12.49], [9.99, 8.14, 8.08], [6.47, 13.26, 7.27], [3.85, 2.83, 13.05], [8.78, 8.65, 13.14], [6.64, 6.53, 0.87], [13.21, 12.54, 7.93], [14.16, 2.38, 7.86], [8.74, 1.9, 11.98], [14.0, 4.48, 0.93], [4.4, 1.64, 9.72], [5.01, 0.72, 4.26]], "Se": [[11.55, 9.78, 13.79], [13.63, 14.31, 5.97], [12.26, 9.31, 9.62], [0.1, 13.14, 13.5], [2.54, 1.98, 7.32], [2.59, 6.07, 7.39], [7.8, 11.37, 0.18], [6.06, 11.39, 11.4], [2.79, 1.33, 0.49], [0.6, 4.83, 12.95], [1.41, 8.72, 0.01], [7.72, 3.54, 8.78], [6.69, 12.13, 3.85], [5.2, 9.22, 1.77], [8.28, 7.06, 6.23], [11.02, 13.61, 13.23], [11.14, 2.34, 7.68], [4.36, 3.24, 3.87], [13.86, 4.58, 9.26], [10.12, 6.78, 11.89], [4.33, 13.33, 9.06], [11.6, 13.77, 9.57], [4.89, 5.02, 10.2], [11.66, 8.89, 6.21], [6.34, 1.38, 6.37], [6.38, 7.39, 12.73], [1.62, 10.02, 7.85], [10.99, 3.11, 11.74], [8.19, 14.2, 9.03], [3.68, 12.13, 0.45], [9.88, 13.72, 5.47], [4.41, 6.77, 4.57], [12.36, 13.84, 2.47], [10.87, 5.73, 8.5], [0.44, 6.8, 3.99], [2.24, 10.96, 11.38], [9.0, 1.35, 0.22], [11.35, 5.31, 4.3], [14.27, 3.35, 5.41], [0.68, 13.6, 9.38], [10.22, 10.74, 2.86], [8.9, 7.84, 1.18], [12.84, 2.17, 0.6], [3.45, 5.57, 1.12], [7.58, 10.63, 7.77], [7.64, 4.98, 3.47], [5.37, 0.87, 12.14], [12.09, 6.26, 0.7], [2.55, 10.59, 3.8], [2.2, 1.96, 11.01]]}}, "density": {"method": "The volume that VASP's r²SCAN+rVV10 gave after the learned potential's quench.", "known_error": "It was about 4% under the measured density in 32 chalcogenide glasses and films.", "g_per_cm3": 5.0}, "thermal_conductivity": {"method": "Calculated by the harmonic theory of Allen and Feldman, in r²SCAN+rVV10 without spin, by our plane-wave PAW DFT code. That relaxed the cell's atoms again at its volume, to 0.003 eV/Å, and found its force constants by perturbation theory, at 300 eV and Γ. They were interpolated to 4×4×4 wavevectors, with the long-ranged forces of the Born charges. A mode's diffusivity sums its couplings to the others by the heat flux, and we gave that sum's delta function a Gaussian's standard deviation of 0.35 meV, which is four spacings of the lower half of the modes. The modes have Bose–Einstein statistics, and the structure is frozen at every temperature. Anharmonicity, the long free paths of sound waves, any electrons' heat and a film's interfaces are left out.", "known_error": "It usually reads low, and it failed its check on changes. For about 35 chalcogenide glasses and films at room temperature, it gave a median of about 0.75 of the measured value, and 0.6 to 1.15 for eight in ten. Most bulk selenides read about 0.7, as did Ge₂Sb₂Te₅, the best-measured film, while one laboratory's films and two Te-rich glasses mostly read high. It followed the changes among bulk Ge–Ga–Se glasses, but among like tellurides it did worse than assuming none. Other temperatures are unchecked, and many such glasses soften or crystallise below 600 K.", "at_300_k_w_per_m_k": 0.156, "along_x_y_and_z_at_300_k_w_per_m_k": [0.158, 0.171, 0.139], "by_temperature_w_per_m_k": {"100 K": 0.14, "150 K": 0.149, "200 K": 0.153, "250 K": 0.155, "300 K": 0.156, "400 K": 0.157, "500 K": 0.157, "600 K": 0.158}}, "dielectric_response": {"method": "Perturbation theory in r²SCAN+rVV10 by our DFT code, on one shifted k-point, with the ions' part from the harmonic modes at Γ. One soft mode can dominate that part in a cell.", "known_error": "These weren't checked against measurements, and defect levels in a quenched cell's gap can inflate them. In 99 chalcogenide cells the electronic constant was a median 6% above that of a method in VASP, and the static one 9%.", "electronic_dielectric_constant": 11.3, "static_dielectric_constant": 23.2, "mean_born_charges_e": {"P": -0.22, "Sb": 2.7, "Se": -2.07}}, "run_times": ["r²SCAN+rVV10 relaxation, perturbation theory with a field and Allen–Feldman sums in our DFT code (98 atoms): 967 s on 16 vCPUs (AMD EPYC)."]}